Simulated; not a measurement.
{"formula": "LaIr4Se8", "space_group": "R-3m", "property": "Mössbauer parameters", "of": {"nucleus": "193Ir"}, "method": {"name": "r²SCAN", "program": "dft", "known_error": "These runs use's own PAW data, which differ from the ground state's."}, "notes": ["Spin–orbit coupling is left out, which can move the gradients at and beside Ir. In our tests it moved some heavy elements' by next to nothing, and Bi's in Bi₂Se₃ by over half."], "values": {"sites": {"Ir1": {"isomer_shift_mm_per_s": -0.64, "quadrupole_splitting_mm_per_s": 1.89, "Vzz_1e21_V_per_m2": 12.3, "asymmetry": 0, "Vzz_axis": "along c"}, "Ir2": {"isomer_shift_mm_per_s": -0.71, "quadrupole_splitting_mm_per_s": 2.36, "Vzz_1e21_V_per_m2": 15.2, "asymmetry": 0.2, "Vzz_axis": "at 53° to its shortest bond (to Se)"}}, "mean_isomer_shift_mm_per_s": -0.69}, "structure": {"cell": {"a": 7.572, "c": 18.623}, "sites": [["La", "3a", 0, 0, 0], ["Ir", "3b", 0, 0, 0.5], ["Ir", "9d", 0.5, 0, 0.5], ["Se", "6c", 0, 0, 0.2346], ["Se", "18h", 0.1629, 0.8371, 0.566]], "relaxed_in": "r²SCAN", "starting_structure": "a calculated one from the Alexandria database"}, "ground_state": {"method": "r²SCAN", "program": "dft", "energy_above_hull_meV_per_atom": 101, "magnetic_order": "none"}, "notes_on_the_results": {"notes": ["The parameters are for atoms at rest. Velocities are for the γ ray of 73 keV. The splitting has the sign of eQVzz, for the ground level's tabulated quadrupole moment Q of +751 mb (Stone, IAEA, INDC(NDS)-0833, 2021). A site's number counts its element's sites in the structure's order.", "By Löwdin's projections in the DFT code, Ir1's d orbitals hold 7.91 electrons, and dxy + dx²−y² − (dxz + dyz)/2 − dz² is −0.03, with z along the axis of Vzz; Ir2's d orbitals hold 7.90 electrons, and dxy + dx²−y² − (dxz + dyz)/2 − dz² is 0.00, with z along the axis of Vzz. These counts move charge from anions to cations, so they compare only between sites with like neighbours, and to about 0.03 electron. A positive imbalance makes Vzz more positive, but uneven p orbitals, which aren't counted, often outweigh it.", "The isomer shift is against Ir metal, from the density at the nucleus by a straight line that is fitted to the measured shifts of 7 sites. So few sites make the known error itself unsure, and five of them are complex ions, which we calculated in salts of our own choice.", "The remaining notes are on the crystal's structure and ground state.", "The ground state's Fermi level lies about 0.2 eV below a gap of about 1.1 eV, with 1 hole between them for every 13 atoms."]}, "run_times": {"this_property": ["r²SCAN single point with electric field gradients (13 atoms, 9×9×9 k-mesh): 55 s on 4 vCPUs (Intel Xeon).", "r²SCAN single point with electric field gradients on a coarser k-mesh as a check (13 atoms, 7×7×7 k-mesh): 65 s on 4 vCPUs (Intel Xeon).", "r²SCAN single point (13 atoms, 7×7×7 k-mesh): 74 s on 4 vCPUs (Intel Xeon).", "Together these used 13 vCPU-minutes."]}}